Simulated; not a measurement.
{"property": "capture of carriers at a defect's level", "host": "crystalline InGaZnO₄, with Ga and Zn ordered in rows", "formula": "InGaZnO4", "space_group": "P2/m", "defect": "Li on a site of Zn next to Zn on a site of Ga", "symbol": "Li_Zn–Zn_Ga", "level": "(0/-1)", "method": "Every value is calculated by DFT, and not measured, in a plane-wave PAW program. The cell has 168 sites, on r²SCAN's lattice. Each charge's start came from a search of many sites, shapes and spins in r²SCAN and HSE06, on an earlier build, or from further HSE06 relaxations that bettered it. HSE06 relaxed those starts. To find two states that a downhill path joins, one charge's structure is then given the other charge and relaxed. There is no spin–orbit coupling, dispersion term, vibrational entropy or narrowing of the gap by vibrations.", "no_result_in_HSE06": "When the lowest Li_Zn–Zn_Ga(0) was given an electron, a carrier stayed spread over the cell as it relaxed. When the lowest Li_Zn–Zn_Ga(-1) was given a hole, it relaxed to a state 1.02 eV above the lowest Li_Zn–Zn_Ga(0). No two localised states with their level in the gap were obtained. So it has no curves, which doesn't show that the real defect lacks this level.", "run_times": ["HSE06 relaxation and search for lower electronic states in the DFT code, 4 runs (168 atoms): 26 to 88 s each on one H100."]}